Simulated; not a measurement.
{"material": "amorphous SiO₂/largely crystalline HfO₂ with an oxide layer of 75% In and 25% Lu", "family": "dipole layers between amorphous silica and largely crystalline hafnia", "design": {"dopant": "In", "codopant": "Lu", "share": 25}, "added_cations_1e14_per_cm2": {"In": 5.44, "Lu": 1.81}, "method": "Learned potentials made this structure. NEP89 quenched the two films, and PET-MAD relaxed them, and then, with every mass set to 25 u, melted the middle of the stack at 5000 K, held it at 3200 K for 4.5 ps, cooled it to 1400 K in 9 ps and then to 100 K, and relaxed it. r²SCAN at 500 eV (PAW, Γ point, dipole correction) then relaxed it for up to 12 steps, towards 0.12 eV/Å. Atoms tagged 0 stayed where the potentials put them, and those tagged 2 moved as one body. The undoped stacks' and crystalline oxides' values were calculated beforehand in the DFT code, with the same PAW files. A threshold shift is the vacuum step of a blank, which is the same stack with a layer of HfO₂, less this stack's.", "check_against_measurements": "This method missed its check: for six elements, differences between mean shifts were 0.32 V off, where 0.25 was allowed and predicting no change gives 0.44. That supports a large change's direction, and not its size. The other quantities are unchecked. No measured shift was compared for In. No measured shift was compared for Lu.", "limits": "There is no silicon channel, gate metal or fixed charge, and the layer was put at the interface by hand. The potentials have no explicit long-range electrostatics. PET-MAD's energies favour large dipoles more than r²SCAN's do, so it probably exaggerates differences between layers. The slab's free faces can set its gap. The melt's height is fixed by an assumed volume for each oxide, which the added thickness mostly repeats.", "note": "This is one small glass. Its step scatters from glass to glass by 0.6 to 1.2 V, depending on the layer, so only the mean of many is a prediction. A state's shares are as the DFT code divides it among the atoms, and another division would give other shares.", "zero_of_the_shifts": "The blank only adds HfO₂ to HfO₂, which should shift nothing, yet its vacuum step lies 0.26 ± 0.05 V from that of the stack with no layer, for an unknown cause. So the zero of these shifts is unsure by about that much, and those from the blank were mostly more negative than the measured ones. This layer's mean shift is negative from the blank and positive from the stack with no layer, so the calculation doesn't show which way it moves a threshold.", "threshold_shift_of_all_cells_V": {"mean": -0.205, "standard_error": 0.072, "cells": 127, "mean_from_the_stack_with_no_layer": 0.057}, "r2SCAN": {"vacuum_step_hafnia_less_silica_eV": -2.274, "slab_gap_eV": 2.918, "highest_filled_state_shares": {"Si": 0.03, "O": 0.88, "Hf": 0.0, "In": 0.0, "Lu": 0.09}, "lowest_empty_state_shares": {"Si": 0.02, "O": 0.57, "Hf": 0.08, "In": 0.32, "Lu": 0.01}, "threshold_shift_V": 0.658, "largest_force_left_eV_per_angstrom": 0.079, "dopants": {"In": {"effective_coordination_number": 5.13, "oxygen_bond_angstrom": 2.146, "share_of_its_oxygens_on_Si": 0.29, "share_of_its_oxygens_on_Hf": 0.67}, "Lu": {"effective_coordination_number": 5.39, "oxygen_bond_angstrom": 2.218, "share_of_its_oxygens_on_Si": 0.58, "share_of_its_oxygens_on_Hf": 0.42}}, "Si_O_Si_bridges": 43, "oxygens_on_one_Si": 10, "O_O_bonds": 0}, "structure_from_the_learned_potentials": {"cell_angstrom": [10.5, 10.5, 29.0], "elements": "Si O Si O O O O O O Si O O O O Si Si O Si O Si O O O O Si O Si Si O O Si O O Si Si Si O O O Si O Si O O O Si Si Si Si O O O O O O O O O O O Si Si O O Si O O Si O O O O Hf O O O O O O O O O O O Hf Hf Hf O Hf O O O O O Hf Hf O O Hf O Hf O O O Hf O O O O Hf Hf O O Hf O O O O Hf Hf O O Hf Hf O O Hf O O Hf O O O Hf Hf O O O Hf O Hf O Hf O O In O In In In O O O O O In O O In Lu O O O Lu", "tags": "11101010110010101110000110000110000010011010110111100110111000100001110011112122211211121222111221212222121122212221211121121112211112211221222211111111111111111111", "positions_angstrom": [[5.947, 10.037, 10.829], [10.498, 1.034, 10.595], [2.435, 8.384, 11.9], [9.895, 1.526, 6.414], [6.864, 2.631, 13.196], [2.95, 8.216, 5.692], [1.831, 9.75, 12.59], [3.954, 6.67, 9.116], [9.413, 0.366, 13.102], [10.069, 1.471, 12.096], [7.539, 0.433, 5.645], [5.524, 9.154, 5.617], [1.224, 4.529, 12.319], [8.316, 4.594, 8.057], [8.164, 6.494, 13.349], [4.426, 3.384, 8.94], [3.944, 1.63, 12.736], [7.205, 4.711, 9.243], [2.326, 2.118, 10.607], [0.412, 2.685, 6.957], [1.203, 8.597, 7.603], [1.874, 0.763, 8.581], [1.94, 2.366, 6.54], [7.561, 6.248, 9.752], [8.821, 6.877, 10.591], [10.326, 4.081, 6.392], [7.068, 9.426, 6.087], [8.041, 10.284, 8.686], [0.317, 2.795, 8.586], [5.454, 8.607, 10.236], [0.967, 3.546, 13.6], [9.375, 7.399, 7.637], [2.1, 6.208, 7.186], [9.219, 7.242, 6.02], [4.06, 9.236, 6.346], [2.875, 1.327, 7.391], [0.872, 1.968, 12.986], [3.12, 4.274, 8.611], [8.546, 5.795, 5.695], [7.753, 3.51, 12.124], [6.88, 6.689, 14.336], [1.636, 7.568, 6.413], [7.77, 4.927, 12.952], [5.764, 4.244, 8.586], [7.316, 3.8, 10.591], [3.855, 1.819, 11.176], [8.265, 1.59, 6.522], [4.108, 8.266, 9.396], [0.906, 5.772, 11.328], [4.613, 3.098, 10.516], [7.434, 10.294, 10.174], [0.289, 7.352, 5.487], [3.415, 0.221, 6.347], [9.802, 5.673, 11.078], [2.787, 8.665, 10.287], [9.588, 9.929, 8.351], [9.164, 2.777, 11.936], [4.683, 0.528, 10.495], [8.176, 7.418, 12.0], [7.849, 1.303, 8.101], [10.303, 8.498, 8.4], [2.657, 5.803, 8.661], [1.536, 5.794, 9.828], [7.112, 9.356, 7.719], [8.732, 4.411, 6.513], [4.313, 8.902, 7.898], [8.168, 8.371, 5.486], [1.101, 1.732, 9.616], [1.375, 7.152, 12.022], [9.862, 7.975, 9.923], [4.19, 2.051, 8.037], [7.878, 3.098, 6.021], [4.183, 9.921, 18.366], [2.268, 3.529, 14.542], [0.758, 6.482, 19.78], [7.542, 8.571, 19.197], [0.799, 4.377, 23.514], [4.239, 6.041, 19.838], [4.301, 4.377, 23.514], [0.8, 9.626, 23.514], [9.552, 1.968, 21.504], [4.325, 8.607, 19.867], [0.89, 3.421, 19.738], [7.8, 9.625, 23.513], [6.089, 1.988, 19.419], [5.916, 7.81, 15.736], [5.951, 7.253, 19.357], [4.302, 9.626, 23.514], [2.68, 7.326, 19.399], [6.051, 9.943, 21.694], [6.049, 1.97, 21.504], [9.552, 9.942, 21.693], [2.946, 0.414, 15.076], [9.882, 9.078, 18.317], [2.858, 2.242, 15.89], [2.55, 8.475, 23.085], [4.297, 7.186, 23.452], [0.423, 9.271, 15.878], [9.552, 3.226, 23.086], [2.59, 6.08, 17.78], [4.301, 5.811, 21.984], [7.803, 4.376, 23.514], [7.803, 7.184, 23.454], [4.302, 1.936, 23.461], [9.618, 2.256, 19.406], [2.55, 4.695, 21.696], [4.241, 0.836, 19.899], [9.472, 1.005, 17.824], [9.552, 4.69, 21.692], [6.051, 3.225, 23.087], [9.552, 8.475, 23.085], [8.043, 0.803, 15.766], [0.801, 7.184, 23.458], [4.302, 0.564, 21.988], [2.545, 7.221, 21.5], [2.28, 8.996, 18.276], [0.802, 1.935, 23.46], [5.19, 8.27, 17.601], [9.34, 7.485, 19.411], [7.924, 10.14, 17.814], [2.553, 1.973, 21.506], [4.541, 3.261, 18.994], [0.828, 10.43, 17.602], [2.551, 3.227, 23.089], [6.06, 5.697, 18.031], [0.865, 0.865, 19.644], [2.599, 2.309, 19.34], [6.052, 4.693, 21.696], [6.052, 7.219, 21.502], [4.245, 4.834, 17.443], [7.879, 0.758, 19.842], [2.793, 0.956, 17.76], [6.015, 0.485, 17.991], [7.802, 0.561, 21.987], [0.8, 5.812, 21.984], [4.858, 5.939, 15.796], [2.408, 3.506, 17.564], [7.801, 1.934, 23.456], [0.802, 0.563, 21.987], [7.858, 6.103, 19.845], [7.803, 5.81, 21.985], [9.554, 7.218, 21.502], [6.051, 8.476, 23.084], [2.552, 9.947, 21.697], [0.762, 1.437, 16.04], [0.934, 0.048, 14.279], [3.795, 8.169, 12.706], [7.951, 4.817, 17.917], [0.855, 4.909, 18.165], [9.3, 2.541, 15.915], [9.496, 6.755, 14.201], [7.682, 3.202, 19.241], [7.735, 8.515, 16.464], [9.577, 6.353, 17.645], [4.626, 3.313, 16.074], [9.61, 7.697, 15.97], [9.772, 3.624, 17.752], [6.181, 10.138, 12.428], [7.345, 0.539, 13.862], [4.12, 10.115, 13.475], [10.145, 3.766, 14.476], [5.574, 9.519, 14.933], [7.61, 3.955, 16.057], [6.116, 4.408, 14.751]]}, "structure_after_r2SCAN": {"cell_angstrom": [10.5, 10.5, 29.0], "elements": "Si O Si O O O O O O Si O O O O Si Si O Si O Si O O O O Si O Si Si O O Si O O Si Si Si O O O Si O Si O O O Si Si Si Si O O O O O O O O O O O Si Si O O Si O O Si O O O O Hf O O O O O O O O O O O Hf Hf Hf O Hf O O O O O Hf Hf O O Hf O Hf O O O Hf O O O O Hf Hf O O Hf O O O O Hf Hf O O Hf Hf O O Hf O O Hf O O O Hf Hf O O O Hf O Hf O Hf O O In O In In In O O O O O In O O In Lu O O O Lu", "tags": "11101010110010101110000110000110000010011010110111100110111000100001110011112122211211121222111221212222121122212221211121121112211112211221222211111111111111111111", "positions_angstrom": [[5.932, 10.057, 10.786], [10.49, 1.012, 10.561], [2.464, 8.393, 11.884], [9.895, 1.526, 6.414], [6.873, 2.709, 13.158], [2.95, 8.216, 5.692], [1.886, 9.778, 12.558], [3.954, 6.67, 9.116], [9.394, 0.394, 13.056], [10.038, 1.479, 12.036], [7.539, 0.433, 5.645], [5.524, 9.154, 5.617], [1.256, 4.53, 12.148], [8.316, 4.594, 8.057], [8.257, 6.544, 13.271], [4.426, 3.384, 8.94], [3.922, 1.661, 12.718], [7.195, 4.74, 9.217], [2.31, 2.134, 10.593], [0.412, 2.685, 6.957], [1.203, 8.597, 7.603], [1.874, 0.763, 8.581], [1.94, 2.366, 6.54], [7.546, 6.282, 9.717], [8.804, 6.913, 10.548], [10.326, 4.081, 6.392], [7.068, 9.426, 6.087], [8.041, 10.284, 8.686], [0.317, 2.795, 8.586], [5.455, 8.614, 10.225], [0.983, 3.611, 13.452], [9.375, 7.399, 7.637], [2.1, 6.208, 7.186], [9.219, 7.242, 6.02], [4.06, 9.236, 6.346], [2.875, 1.327, 7.391], [0.85, 2.009, 12.907], [3.12, 4.274, 8.611], [8.546, 5.795, 5.695], [7.77, 3.556, 12.074], [7.031, 6.764, 14.319], [1.636, 7.568, 6.413], [7.821, 4.988, 12.884], [5.764, 4.244, 8.586], [7.298, 3.841, 10.568], [3.83, 1.83, 11.152], [8.265, 1.59, 6.522], [4.112, 8.264, 9.383], [0.893, 5.827, 11.262], [4.606, 3.105, 10.519], [7.426, 10.312, 10.167], [0.289, 7.352, 5.487], [3.415, 0.221, 6.347], [9.782, 5.717, 11.068], [2.8, 8.673, 10.276], [9.588, 9.929, 8.351], [9.157, 2.795, 11.859], [4.645, 0.53, 10.476], [8.158, 7.483, 11.943], [7.849, 1.303, 8.101], [10.303, 8.498, 8.4], [2.657, 5.803, 8.661], [1.489, 5.858, 9.763], [7.112, 9.356, 7.719], [8.732, 4.411, 6.513], [4.313, 8.902, 7.898], [8.168, 8.371, 5.486], [1.093, 1.732, 9.6], [1.396, 7.171, 11.999], [9.875, 7.995, 9.922], [4.19, 2.051, 8.037], [7.878, 3.098, 6.021], [4.269, 10.226, 18.186], [2.297, 3.634, 14.368], [0.858, 6.78, 19.585], [7.619, 8.867, 19.019], [0.892, 4.715, 23.302], [4.347, 6.344, 19.619], [4.393, 4.715, 23.303], [0.893, 9.964, 23.303], [9.645, 2.306, 21.293], [4.415, 8.924, 19.688], [0.978, 3.742, 19.529], [7.893, 9.963, 23.302], [6.18, 2.293, 19.205], [6.016, 7.927, 15.653], [6.043, 7.571, 19.15], [4.394, 9.963, 23.303], [2.776, 7.623, 19.188], [6.144, 10.281, 21.483], [6.142, 2.308, 21.294], [9.644, 10.28, 21.482], [3.04, 0.501, 15.068], [9.962, 9.409, 18.222], [2.955, 2.417, 15.732], [2.642, 8.813, 22.874], [4.39, 7.523, 23.24], [0.462, 9.478, 15.784], [9.644, 3.564, 22.876], [2.68, 6.368, 17.578], [4.394, 6.148, 21.773], [7.895, 4.714, 23.304], [7.896, 7.522, 23.243], [4.395, 2.274, 23.25], [9.7, 2.578, 19.205], [2.643, 5.032, 21.484], [4.34, 1.161, 19.705], [9.561, 1.31, 17.646], [9.644, 5.028, 21.48], [6.144, 3.563, 22.876], [9.644, 8.812, 22.874], [8.089, 0.964, 15.678], [0.893, 7.522, 23.247], [4.395, 0.901, 21.777], [2.638, 7.559, 21.289], [2.367, 9.29, 18.105], [0.894, 2.273, 23.249], [5.224, 8.547, 17.428], [9.417, 7.777, 19.21], [8.016, 10.427, 17.623], [2.645, 2.311, 21.295], [4.634, 3.578, 18.8], [0.917, 10.694, 17.465], [2.643, 3.565, 22.878], [6.173, 6.085, 17.718], [0.951, 1.182, 19.467], [2.692, 2.635, 19.15], [6.145, 5.031, 21.485], [6.144, 7.556, 21.291], [4.309, 5.106, 17.228], [7.963, 1.078, 19.64], [2.876, 1.257, 17.619], [6.097, 0.765, 17.812], [7.895, 0.898, 21.776], [0.893, 6.15, 21.773], [4.852, 6.132, 15.565], [2.489, 3.791, 17.346], [7.894, 2.272, 23.245], [0.895, 0.901, 21.776], [7.924, 6.4, 19.638], [7.896, 6.148, 21.774], [9.647, 7.556, 21.291], [6.143, 8.813, 22.873], [2.645, 10.284, 21.486], [0.855, 1.65, 15.894], [1.03, 0.196, 14.191], [3.821, 8.174, 12.702], [8.027, 5.11, 17.69], [0.933, 5.21, 17.934], [9.346, 2.722, 15.775], [9.626, 6.817, 14.063], [7.764, 3.521, 19.049], [7.834, 8.694, 16.341], [9.675, 6.635, 17.466], [4.696, 3.505, 15.92], [9.674, 7.901, 15.745], [9.853, 3.916, 17.546], [6.173, 10.202, 12.374], [7.333, 0.6, 13.815], [4.155, 10.146, 13.429], [10.156, 3.889, 14.297], [5.716, 9.643, 14.828], [7.635, 4.095, 15.918], [6.154, 4.541, 14.574]]}, "run_times": ["melt and quench of 2 cells with the learned potential PET-MAD, 64 runs (164 atoms): 2,206 to 5,253 s each on 4 vCPUs (AMD EPYC, Intel Xeon).", "r²SCAN relaxation, 128 runs (164 atoms): 121 to 874 s each on 16 vCPUs (AMD EPYC, Intel Xeon).", "HSE06 single point, 4 runs (164 atoms): 380 to 559 s each on 16 vCPUs (AMD EPYC)."]}